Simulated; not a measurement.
{"series": "Exchange of Me in AlMe3 with a co-reactant, in the gas", "what_changes": "the co-reactant", "about": "These values are gathered from the members' own records, and the series may have further members that aren't given here. A pair of members is compared in the methods that have both. The methods disagree on it if two put it in opposite orders, each by more than any stated margin, and it's otherwise too close to tell if one is within that margin. Signs are counted likewise. A percentage is null where the mean size is within the margin. Agreement between methods doesn't show that they're right.", "quantities": [{"quantity": "the reaction's enthalpy at 298 K, in kJ/mol", "methods_and_checks": ["Single points, in Gaussian bases, on PBE0-D3(BJ) structures, with shared vibrational and spin–orbit terms. CCSD(T) is in a triple-zeta basis, with MP2's correction to quadruple zeta. A member may never have been made. The check that follows covers only the members that are marked as within it. On 30 measured exchange enthalpies (nearly all the mean, per ligand, of replacing all of a centre's halides, methyls or hydrides with HF or water), ωB97M-V is off by a mean of 5 kJ/mol (11%), and passes the marks that were set beforehand."], "members": [{"member": "HF, which leaves F on the centre and gives H–Me", "note": "It's within the check.", "ωB97M-V": -195.6, "PBE0-D3(BJ)": -188.4, "r²SCAN-D4": -201.0, "ωB97M(2)": -196.8, "CCSD(T)": -198.4}, {"member": "NH3, which leaves NH2 on the centre and gives H–Me", "ωB97M-V": -101.3, "PBE0-D3(BJ)": -97.2, "r²SCAN-D4": -104.1, "ωB97M(2)": -103.0, "CCSD(T)": -104.4}, {"member": "H2O, which leaves OH on the centre and gives H–Me", "ωB97M-V": -143.8, "PBE0-D3(BJ)": -137.7, "r²SCAN-D4": -148.4, "ωB97M(2)": -145.6, "CCSD(T)": -146.8}, {"member": "H2S, which leaves SH on the centre and gives H–Me", "ωB97M-V": -119.7, "PBE0-D3(BJ)": -123.6, "r²SCAN-D4": -126.0, "ωB97M(2)": -122.2, "CCSD(T)": -122.7}], "agreement": {"margin": 4.0, "all methods": {"on_each_member's_sign": {"agree": 4, "disagree": 0}, "on_each_pair's_order": {"agree": 6, "disagree": 0}}, "PBE0-D3(BJ) against ωB97M-V": {"on_each_member's_sign": {"agree": 4, "disagree": 0}, "on_each_pair's_order": {"agree": 6, "disagree": 0}, "mean_difference": 3.38, "mean_absolute_difference_as_percent_of_the_mean_size": 3.8, "mean_absolute_difference_in_changes_between_members_as_percent_of_their_mean_size": 11.5}, "r²SCAN-D4 against ωB97M-V": {"on_each_member's_sign": {"agree": 4, "disagree": 0}, "on_each_pair's_order": {"agree": 6, "disagree": 0}, "mean_difference": -4.77, "mean_absolute_difference_as_percent_of_the_mean_size": 3.4, "mean_absolute_difference_in_changes_between_members_as_percent_of_their_mean_size": 3.7}, "ωB97M(2) against ωB97M-V": {"on_each_member's_sign": {"agree": 4, "disagree": 0}, "on_each_pair's_order": {"agree": 6, "disagree": 0}, "mean_difference": -1.8, "mean_absolute_difference_as_percent_of_the_mean_size": 1.3, "mean_absolute_difference_in_changes_between_members_as_percent_of_their_mean_size": 1.3}, "CCSD(T) against ωB97M-V": {"on_each_member's_sign": {"agree": 4, "disagree": 0}, "on_each_pair's_order": {"agree": 6, "disagree": 0}, "mean_difference": -2.98, "mean_absolute_difference_as_percent_of_the_mean_size": 2.1, "mean_absolute_difference_in_changes_between_members_as_percent_of_their_mean_size": 0.3}}}, {"quantity": "the saddle point's enthalpy over the separate reactants at 298 K, in kJ/mol", "methods_and_checks": ["Single points, in Gaussian bases, on PBE0-D3(BJ) structures, with shared vibrational and spin–orbit terms. CCSD(T) is in a triple-zeta basis, with MP2's correction to quadruple zeta. A member may never have been made. The check that follows covers only the members that are marked as within it. A check on 9 measured activation energies (of β-hydride elimination from alkyls of B, Al and Ga, and of the decay of SiH4, Si2H6 and GeH4) missed its marks, as only 5 gave a saddle in PBE0. With ωB97M-V added for such saddles, 9 of the same cases give one, and ωB97M-V is off by a mean of 10 kJ/mol (6.3%), and most on Si2H6, whose saddle lies under its products. Its changes between like molecules are 83% off, and too few are clear for a verdict. Any complex of the two reactants isn't calculated here. Where a Lewis acid meets a base such as NH3 or H2O, the barrier from their complex can be higher by 100 kJ/mol or more."], "members": [{"member": "HF, which leaves F on the centre and gives H–Me", "note": "The saddle lies below the separate reactants, which first bind to each other.", "ωB97M-V": -27.7, "PBE0-D3(BJ)": -31.7, "r²SCAN-D4": -40.9, "ωB97M(2)": -22.8, "CCSD(T)": -22.0}, {"member": "NH3, which leaves NH2 on the centre and gives H–Me", "ωB97M-V": 17.7, "PBE0-D3(BJ)": 3.7, "r²SCAN-D4": -3.6, "ωB97M(2)": 21.1, "CCSD(T)": 19.3}, {"member": "H2O, which leaves OH on the centre and gives H–Me", "note": "The saddle lies below the separate reactants, which first bind to each other.", "ωB97M-V": -12.0, "PBE0-D3(BJ)": -21.2, "r²SCAN-D4": -31.8, "ωB97M(2)": -8.0, "CCSD(T)": -8.8}, {"member": "H2S, which leaves SH on the centre and gives H–Me", "ωB97M-V": 22.0, "PBE0-D3(BJ)": -1.0, "r²SCAN-D4": -6.5, "ωB97M(2)": 24.9, "CCSD(T)": 23.0}], "agreement": {"margin": 4.0, "all methods": {"on_each_member's_sign": {"agree": 2, "disagree": 1, "too_close_to_tell": 1}, "on_each_pair's_order": {"agree": 5, "disagree": 1}}, "PBE0-D3(BJ) against ωB97M-V": {"on_each_member's_sign": {"agree": 2, "disagree": 0, "too_close_to_tell": 2}, "on_each_pair's_order": {"agree": 5, "disagree": 1}, "mean_difference": -12.6, "mean_absolute_difference_as_percent_of_the_mean_size": 63.2, "mean_absolute_difference_in_changes_between_members_as_percent_of_their_mean_size": 34.6}, "r²SCAN-D4 against ωB97M-V": {"on_each_member's_sign": {"agree": 2, "disagree": 1, "too_close_to_tell": 1}, "on_each_pair's_order": {"agree": 5, "disagree": 0, "too_close_to_tell": 1}, "mean_difference": -20.7, "mean_absolute_difference_as_percent_of_the_mean_size": 104.3, "mean_absolute_difference_in_changes_between_members_as_percent_of_their_mean_size": 26.5}, "ωB97M(2) against ωB97M-V": {"on_each_member's_sign": {"agree": 4, "disagree": 0}, "on_each_pair's_order": {"agree": 5, "disagree": 0, "too_close_to_tell": 1}, "mean_difference": 3.8, "mean_absolute_difference_as_percent_of_the_mean_size": 19.1, "mean_absolute_difference_in_changes_between_members_as_percent_of_their_mean_size": 3.7}, "CCSD(T) against ωB97M-V": {"on_each_member's_sign": {"agree": 4, "disagree": 0}, "on_each_pair's_order": {"agree": 5, "disagree": 0, "too_close_to_tell": 1}, "mean_difference": 2.88, "mean_absolute_difference_as_percent_of_the_mean_size": 14.5, "mean_absolute_difference_in_changes_between_members_as_percent_of_their_mean_size": 8.8}}}]}